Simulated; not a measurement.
{"formula": "K2Se", "space_group": "Fm-3m", "property": "relaxed structure and ground state", "method": {"name": "r²SCAN", "program": "dft", "in_general": "The crystal is relaxed with density functional theory in a plane-wave PAW code, using r²SCAN, a meta-GGA functional, with spin. DFT starts from a learned potential's guess (PET-MAD or PET-OMat) where that lies near the starting structure, and from the starting structure too where the guess goes far. A few collinear magnetic orders are tried wherever a moment survives, and the relaxation keeps the starting symmetry unless such an order lowers it. All this is at 0 K, for perfectly ordered crystals, without zero-point energy, spin–orbit coupling, a Hubbard U or long-range dispersion forces."}, "values": {"volume_Å3_per_atom": 37.78, "density_g_per_cm3": 2.3, "formation_energy_eV_per_atom": -1.299, "cohesive_energy_eV_per_atom": 2.71, "band_gap_eV": 2.54, "least_direct_gap_eV": 2.68, "magnetic_order": "none"}, "structure": {"cell": {"a": 7.682}, "sites": [["K", "8c", 0.25, 0.25, 0.25], ["Se", "4a", 0, 0, 0]], "relaxed_in": "r²SCAN", "starting_structure": "a measured one from the Crystallography Open Database", "before_relaxation": {"space_group": "Fm-3m", "cell": {"a": 7.676}, "sites": [["K", "8c", 0.25, 0.25, 0.25], ["Se", "4a", 0, 0, 0]]}}, "measured": ["Measured at an unlisted temperature: a = 7.676 Å (Zintl et al., Zeitschrift für Elektrochemie und angewandte physikalische Chemie 40, 588, 1934; COD 1011376). Cells that old were often given in kX units, and so may be 0.2% too short. The relaxed volume is 0.2% larger."], "notes_on_the_results": {"notes": ["Relaxed K₂Se: space group Fm-3m, 3 atoms in the primitive cell, 37.78 Å³ per atom, 2.30 g/cm³", "Neighbours: K has 4 Se at 3.33 Å [KSe₄ tetrahedron]. Se has 8 K at 3.33 Å [SeK₈ cube]. The shortest K–K distance is 3.84 Å.", "Formation energy: −1.299 eV per atom, from bcc K (space group Im-3m) and trigonal Se (space group P3_121).", "Magnetism: no moments survive from a start with parallel spins.", "Band gap (r²SCAN): 2.54 eV, indirect, from X to Γ. The least direct gap is 2.68 eV, at Γ."]}, "run_times": {"this_calculation": ["r²SCAN single point (3 atoms, 5×5×5 k-mesh, spin-polarised): 5 s on 4 vCPUs (Intel Xeon).", "r²SCAN relaxation, 2 runs (3 atoms): 4 s (7×7×7 k-mesh, 2 steps) and 5 s (5×5×5 k-mesh, 4 steps) on 4 vCPUs (Intel Xeon).", "r²SCAN single point with band energies, 2 runs (3 atoms, 5×5×5 k-mesh): 2 s (bands at 30 k-points) and 2 s (bands at 12 k-points) on 4 vCPUs (Intel Xeon).", "Together these used 72 vCPU-seconds."]}}